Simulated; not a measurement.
{"fragment": "ZnCl", "formula": "ZnCl", "covered_by": "Zn*, 12 in the cell, or 11.9 a nm²", "face": "Rh(111)", "about": "Part of a network of reactions for the thermal atomic layer deposition of Rh on itself. The slab was cut from the crystal at rev-vdW-DF2's lattice (a = 3.811 Å), and is 6.6 Å thick, with its lowest 50% of atoms held. In rev-vdW-DF2's tests of this slab with Cl, CO and an adatom, a finer k-mesh than the energies' moved an energy of adsorption by up to 0.01 eV (0.6%), a wider cell (where the site was the same) by 0.04 eV (2.1%), and more held layers by 0.06 eV (3.0%), where the percentages are of those energies' mean size. The clean slab has no moment in rev-vdW-DF2, but r²SCAN+rVV10 has a magnetic state that is 3 meV an atom lower, which isn't used.", "method": "Plane-wave PAW DFT in our DFT code. rev-vdW-DF2 made the structures and vibrations, from starts that learned potentials proposed, and r²SCAN+rVV10, optB88-vdW and RPBE are single points on those structures. optB88-vdW is close kin to rev-vdW-DF2, so their agreement shows little. RPBE has no dispersion, so it binds large fragments too weakly, to the slab and to each other. A star marks what is adsorbed. Energies are electronic, with no zero-point energy unless they say so. PET-MAD ran with D3 dispersion. The slab is Rh64, with its lowest 32 atoms held, in a cell of 1.01 nm² by 22.5 Å, with a dipole correction. Its k-mesh is 2×2 shifted for structures and 3×3 shifted for energies, which are extrapolated from a Gaussian smearing of 0.2 eV. Each energy had a search for lower electronic states. rev-vdW-DF2's also tested for a magnet, and the other methods have spin only where it found one. In a bond or a structure the slab's atoms are marked (s) and the layer's (l), and z is from the slab's highest atom under the layer alone. Atoms count as bonded within 1.22 times the sum of their covalent radii plus 0.1 Å, and hollows of different stacking aren't told apart. Wavenumbers are with the slab held still, so by the reduced mass the stretch of a bond to one of its atoms is too low, by up to about half where that atom is much the lighter. The layer is held still too, so the stretch of a heavy atom's bond to one of its light atoms can be several times too low. The layer serves as the surface. Its atoms stay near their places in the lowest arrangement found in which all touch the slab, and none of the slab's moves by over about 1.8 Å. Each energy is taken against that layer alone. Whatever the equation names is added to the whole layer. Whether such a layer would form, or last at a process's temperature, isn't tested here.", "the_layer_alone_in_rev-vdW-DF2": {"copies_by_their_bonds": {"Zn to 3 Rh": 12}, "contacts_of_bonding_length_between_copies": {"Zn–Zn": 29}}, "known_errors": ["Against 9 binding energies of H, O and small molecules on Ru, Rh and Ir, derived from measurements, the mean absolute error was 0.33 eV (29% of the mean size) in rev-vdW-DF2, 0.49 (43%) in r²SCAN+rVV10, 0.33 (29%) in optB88-vdW and 0.29 (25%) in RPBE. In rev-vdW-DF2, all of them were too strong. RPBE's error is mostly that of NH₃ and two alkanes, which it binds too weakly or not at all. In rev-vdW-DF2, 7 differences between them of over 0.2 eV (0.61 on average) were 25% off, and 100% had the right sign. So rev-vdW-DF2 missed our pass mark (0.2 eV and 25%, with differences under 50% off and 85% right in sign). Trends between faces are barely tested. No measured case had a halogen, a precursor or a large ligand, or was on Mo or a compound.", "In all 26 whole reactions that were checked against tabulated enthalpies (of metal halides, carbonyls and RuO₄), all four methods put the way from the gaseous precursor to the film too far uphill, by a mean 1.6 to 1.9 eV a molecule (47% to 57% of the mean size). Their spread doesn't show this error, and how it's shared among the steps is unknown.", "That check is of clean faces. Among spectators only two values were checked, water's binding among O on Ru and CO's barrier to burning among O on Rh (with 0.44 of a layer, against the measured 0.5), and the mean absolute error was 0.18 eV (20% of the mean size) in rev-vdW-DF2, 0.33 (37%) in r²SCAN+rVV10, 0.18 (21%) in optB88-vdW and 0.27 (30%) in RPBE. These are too few for a pass.", "A lower arrangement may exist. A fragment that is no step's reactant has seldom had such a start.", "Of 161 random states and tops on covered faces, a search twice as long from another seed found one lower by over 0.1 eV for 29 (18%), by 1.12 eV at most, and only a higher one for 25. It found one for 1 of the 2 that had none.", "In 14 random cases with no spin in the narrower cells, VASP's r²SCAN+rVV10 gave the saddles' heights over their two ends within 0.008 eV of this program's on average (1.0% of their mean size), and 0.04 eV at worst."], "search": "The learned potential PET-MAD relaxed 40 starts, and then 16 changes to the lowest. Another learned potential relaxed the lowest again, with more starts. DFT relaxed 5 of the proposed structures.", "reaction": "Zn(solid) + HCl(g) → ZnCl* + 0.5 H2(g)", "its_energy_eV": {"covered": {"rev-vdW-DF2": -2.44, "r²SCAN+rVV10": -2.63, "optB88-vdW": -2.51, "RPBE": -1.95, "range": "0.68 eV, 29% of their mean size (0.19 eV without RPBE)", "signs": "agree"}, "clean": {"rev-vdW-DF2": -1.68, "r²SCAN+rVV10": -1.76, "optB88-vdW": -1.75, "RPBE": -1.52}}, "rise_from_the_clean_face_eV": {"rev-vdW-DF2": -0.76, "r²SCAN+rVV10": -0.87, "optB88-vdW": -0.77, "RPBE": -0.42, "range": "0.45 eV, 64% of their mean size (0.11 eV without RPBE)", "signs": "agree"}, "in_rev-vdW-DF2": {"bonded": "Zn to 3 Rh and 2 Zn; Cl to 1 Zn", "bonded_on_the_clean_face": "Zn to 3 Rh", "bonds_to_the_slab_Å": {"Zn1–Rh(s)": [2.5, 2.58, 2.67], "Zn1–Zn(l)": [2.9, 2.96], "Cl2–Zn(l)": [2.36]}, "own_bonds_Å": {"Zn1–Cl2": 2.36}, "bader_charge_e": -0.08, "bader_charges_e": {"Zn1": 0.5, "Cl2": -0.58}, "work_function_eV": {"the_layer_alone": 4.59, "with_it": 4.76}, "wavenumbers_cm-1": "57 65 91 126 173 262", "structure_Å": "Zn1 0.00 0.00 2.04; Cl2 -0.55 -1.39 3.87; Rh(s) 1.25 0.68 -0.01; Rh(s) -0.09 -1.66 -0.04; Rh(s) -1.43 0.68 0.01; Zn(l) 2.53 1.42 2.08; Zn(l) -1.48 -2.56 2.04"}, "notes_on_the_results": {"doubts": ["ZnCl* moves an atom of the slab or the layer by 1.37 Å, so it doesn't simply lie on the face as that was cut."]}, "run_times": ["a search for a fragment's layers with the learned potential PET-MAD (84 atoms): 1,088 s on 16 vCPUs (AMD EPYC).", "anneals by molecular dynamics, and relaxations with a learned potential, and not DFT (76 atoms): 107 s on one shared H100.", "relaxations with a learned potential, and not DFT, 2 runs (76 to 78 atoms): 2 to 7 s each on one shared H100.", "rev-vdW-DF2 relaxation of a slab in our DFT code, 10 runs (76 to 78 atoms): 39 to 170 s each on 16 vCPUs (AMD EPYC, Intel Xeon).", "rev-vdW-DF2 single point on a slab in our DFT code, with a search for lower electronic states, 4 runs (76 to 78 atoms): 20 to 1,731 s each on 16 vCPUs (AMD EPYC, Intel Xeon).", "a search for a fragment's poses with the learned potential PET-MAD (78 atoms): 143 s on 16 vCPUs (Intel Xeon).", "r²SCAN+rVV10 single point on a slab in our DFT code, with a search for lower electronic states, 2 runs (76 to 78 atoms): 129 to 410 s each on 16 vCPUs (AMD EPYC, Intel Xeon).", "optB88-vdW single point on a slab in our DFT code, with a search for lower electronic states, 2 runs (76 to 78 atoms): 63 to 116 s each on 16 vCPUs (AMD EPYC, Intel Xeon).", "RPBE single point on a slab in our DFT code, with a search for lower electronic states, 2 runs (76 to 78 atoms): 34 to 53 s each on 16 vCPUs (AMD EPYC).", "rev-vdW-DF2 force constants of an adsorbate by finite differences in our DFT code (78 atoms): 181 s on 16 vCPUs (AMD EPYC)."]}